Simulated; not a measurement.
{"formula": "Na2BiPuS4", "space_group": "P2/m", "property": "band gap", "method": {"name": "HSE06, without phonons or spin–orbit coupling", "program": "dft", "known_error": "We have no test on such magnets, and in our tests on four magnetic dioxides of actinides HSE06 missed the measured gap by 0.3 eV on average."}, "notes": ["Whether the gap is direct is judged in the zone of the magnetic cell, which is twice as large as the crystal's primitive cell and folds its bands.", "Spin–orbit coupling, which is left out, may narrow this gap.", "In our tests on 266 insulators with bismuth, it took 0.45 eV off the gap in the median, and up to 1.7.", "HSE06 with spin–orbit coupling isn't set up here for magnets.", "The remaining notes are on the crystal's structure and ground state.", "A partly filled 5f shell has several states in r²SCAN, and a calculation can end in one that is up to 0.1 eV per atom above the lowest, with another gap and another ranking of the magnetic orders.", "r²SCAN puts the filled 5f levels of plutonium too high and the empty ones too low, so the real gap may be much wider than r²SCAN's.", "The ground state's two gaps alone don't show whether spin–orbit coupling has inverted the bands.", "r²SCAN can choose the wrong magnetic order, or give one to a crystal that really has none."], "caution": "The crystal's structure or ground state is in some doubt; see the notes after the results.", "values": {"band_gap_eV": 2.29, "gap_type": "direct", "least_direct_gap_eV": 2.29, "band_gap_with_spin_orbit_eV": null}, "structure": {"cell": {"a": 7.048, "b": 4.085, "c": 7.054, "beta": 109.54}, "sites": [["Na", "1a", 0, 0, 0], ["Na", "1e", 0.5, 0.5, 0], ["Bi", "1f", 0, 0.5, 0.5], ["Pu", "1g", 0.5, 0, 0.5], ["S", "2m", 0.2482, 0, 0.7361], ["S", "2n", 0.2579, 0.5, 0.2666]], "relaxed_in": "r²SCAN", "starting_structure": "a calculated one from the Alexandria database"}, "ground_state": {"method": "r²SCAN", "program": "dft", "energy_above_hull_meV_per_atom": 0, "band_gap_eV": 1.07, "band_gap_with_spin_orbit_eV": 0.56, "magnetic_order": "antiferromagnetic"}, "notes_on_the_results": {"notes": ["The remaining notes are on the crystal's structure and ground state.", "The ground state's moments on plutonium are the spins alone, without the orbital moments that spin–orbit coupling brings. The real moments on plutonium, and their order, may be quite different, or they may vanish."]}, "run_times": {"this_property": ["HSE06 single point with band energies, 2 runs (16 atoms, 3×3×3 k-mesh, bands at 6 k-points, spin-polarised): 8.1 to 9.5 min each on 16 vCPUs (Intel Xeon).", "PBEsol+U single point, 2 runs (16 atoms, 6 k-points, spin-polarised): 19 to 21 s each on 4 vCPUs (Intel Xeon).", "PBEsol+U search for the lowest filling of the orbitals (16 atoms, 6 k-points, spin-polarised, light settings): 49 s on 4 vCPUs (Intel Xeon).", "Together these used 4.8 vCPU-hours."]}}